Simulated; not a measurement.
{"formula": "Ba3Zn9Ga2", "space_group": "Immm", "property": "relaxed structure and formation energy", "method": {"name": "r²SCAN", "program": "dft", "known_error": "On alloys and other crystals with few anions or none in our tests, it missed measured formation enthalpies by 0.05 eV per atom and volumes by 1.5% on average. Its competing phases and elements may have used any of our builds. Put on one zero, their energies agreed within 0.13 meV per atom in nine of ten, but about one magnetic run in fifty ended in another state."}, "notes": ["DFT took every step of the relaxation. No distortion of lower symmetry was looked for, except any that an order of spins or orbitals brings, so the crystal may be unstable against one.", "The hull is built from a list of measured and predicted phases of these elements, in the same method. Most of those were relaxed by a learned potential and then loosely by DFT, which in a few left the potential's cell as it was.", "The states at the Fermi level are averaged over about 0.1 eV.", "A label such as Ba1 counts that element's sites, in the structure's order.", "The formation energy is relative to bcc Ba, hcp Zn and α-Ga.", "Our list of phases has no other structure of this formula, so none was compared."], "caution": "Some of these results are doubtful; see the notes after them.", "values": {"formation_energy_eV_per_atom": -0.195, "energy_above_hull_meV_per_atom": 133, "cohesive_energy_eV_per_atom": 1.98, "band_gap_eV": 0.0, "states_at_fermi_level_per_eV_per_atom": 0.61, "unenhanced_sommerfeld_coefficient_mJ_per_K2_per_mol_of_atoms": 1.45, "density_g_per_cm3": 5.73, "volume_Å3_per_atom": 23.58, "magnetic_order": "none", "dimensions_of_bonding": 3, "is_polar": false, "nearest_neighbours_Å": {"Zn–Ga": 2.58, "Zn–Zn": 2.59, "Ba–Zn": 3.42}, "neighbours": {"Ba1": "12 Zn (8 at 3.42 and 4 at 3.52 Å) and 4 Ga at 3.46 Å", "Ba2": "12 Zn at 3.49 to 3.72 Å", "Zn1": "4 Ga at 2.58 Å and 4 Zn at 2.59 Å", "Zn2": "4 Zn (3 at 2.59 and 1 at 2.69 Å), 2 Ga at 3.09 Å and 4 Ba (2 at 3.49, 1 at 3.52 and 1 at 3.72 Å)", "Zn3": "3 Zn (2 at 2.59 and 1 at 2.64 Å), 1 Ga at 2.68 Å and 5 Ba (2 at 3.42, 2 at 3.51 and 1 at 3.60 Å)", "Ga": "8 Zn (2 at 2.58, 2 at 2.68 and 4 at 3.09 Å), 1 Ga at 2.78 Å and 2 Ba at 3.46 Å"}, "lowest_mixture_of_other_formulas": [{"formula": "BaZn5", "space_group": "Cmcm", "share_of_atoms": 0.771, "formation_energy_eV_per_atom": -0.26, "structure_is_from": "the Materials Project"}, {"formula": "BaGa2", "space_group": "P6/mmm", "share_of_atoms": 0.15, "formation_energy_eV_per_atom": -0.577, "structure_is_from": "the Materials Project"}, {"formula": "Ba5Ga6", "space_group": "P6_3/mcm", "share_of_atoms": 0.079, "formation_energy_eV_per_atom": -0.515, "structure_is_from": "the Materials Project"}], "energy_above_that_mixture_meV_per_atom": 133, "lower_form_from_a_second_start": {"space_group": "Immm", "cell": {"a": 4.365, "b": 11.742, "c": 12.463}, "sites": [["Ba", "2a", 0, 0, 0], ["Ba", "4i", 0, 0, 0.2993], ["Zn", "2d", 0.5, 0, 0.5], ["Zn", "8l", 0, 0.3018, 0.1043], ["Zn", "8l", 0, 0.3019, 0.3057], ["Ga", "4h", 0, 0.2548, 0.5]]}}, "structure": {"cell": {"a": 4.337, "b": 8.174, "c": 18.628}, "sites": [["Ba", "2a", 0, 0, 0], ["Ba", "4i", 0, 0, 0.2535], ["Zn", "2d", 0.5, 0, 0.5], ["Zn", "8l", 0, 0.3352, 0.1185], ["Zn", "8l", 0, 0.3387, 0.3768], ["Ga", "4h", 0, 0.17, 0.5]], "relaxed_in": "r²SCAN", "before_relaxation": {"source": "a calculated one from the Alexandria database", "space_group": "Immm", "cell": {"a": 4.82, "b": 9.33, "c": 14.194}, "sites": [["Ba", "2a", 0, 0, 0], ["Ba", "4i", 0, 0, 0.2931], ["Zn", "2d", 0.5, 0, 0.5], ["Zn", "8l", 0, 0.2885, 0.1358], ["Zn", "8l", 0, 0.354, 0.3447], ["Ga", "4h", 0, 0.1786, 0.5]]}}, "notes_on_the_results": {"notes": ["The crystal's relaxation moved far from the starting structure.", "Started from a learned potential's guess instead, DFT relaxes the crystal into another form, with space group Immm and 22.82 Å³ per atom, which is 17 meV per atom lower, and which the energy above the hull doesn't count.", "Neighbours in that form: Ba1 has 4 Ga at 3.61 Å, 4 Ba (2 at 3.73 and 2 at 4.37 Å) and 12 Zn (4 at 3.77 and 8 at 4.00 Å). Ba2 has 12 Zn at 3.32 to 3.55 Å and 1 Ba at 3.73 Å. Zn1 has 4 Zn at 2.67 Å and 4 Ba at 3.32 Å. Zn2 has 5 Zn at 2.51 to 2.74 Å, 2 Ga at 2.63 Å and 3 Ba (2 at 3.41 and 1 at 3.77 Å). Zn3 has 1 Ga at 2.48 Å, 5 Zn (1 at 2.51, 2 at 2.74 and 2 at 2.86 Å) and 5 Ba (2 at 3.45, 1 at 3.55 and 2 at 4.00 Å). Ga has 6 Zn (2 at 2.48 and 4 at 2.63 Å) and 2 Ba at 3.61 Å.", "The other values and the later notes are of the crystal, and not of that form.", "No lower state came from starting with parallel spins."]}, "run_times": {"relaxation_and_ground_state": ["The learned potential PET-MAD, first guess at the structure, which DFT may not use (14 atoms): 11 s on 4 vCPUs (Intel Xeon).", "r²SCAN single point, 9 runs (14 atoms): from 10 s (135 k-points, light settings) to 68 s (96 k-points, spin-polarised, light settings) on 4 vCPUs, summing to 4.2 min.", "r²SCAN single point, 7 runs: from 6 s (14 atoms, 135 k-points, spin-polarised, light settings) to 17 s (14 atoms, 288 k-points) on 16 vCPUs, summing to 81 s.", "r²SCAN relaxation, 6 runs (14 atoms): from 5 s (48 k-points, 4 steps) to 50 s (288 k-points, 7 steps) on 16 vCPUs, summing to 1.8 min.", "r²SCAN single point with band energies (14 atoms, 135 k-points, bands at 123 k-points): 11 s on 16 vCPUs (AMD EPYC).", "Together these used 70 vCPU-minutes."]}}